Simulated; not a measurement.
{"formula": "Ni3Si2O5(OH)4", "space_group": "P31m", "property": "relaxed structure and formation energy", "method": {"name": "r²SCAN+U+rVV10 (U = 2.4 eV on Ni)", "program": "dft", "known_error": "On oxides and halides with a U in our tests, it missed measured formation enthalpies by 0.03 eV per atom and volumes by 2% on average. Its competing phases and elements may have used any of our builds. Put on one zero, their energies agreed within 0.13 meV per atom in nine of ten, but about one magnetic run in fifty ended in another state."}, "notes": ["A learned potential took the relaxation's first steps, and DFT finished it. No distortion of lower symmetry was looked for, except any that an order of spins or orbitals brings, so the crystal may be unstable against one.", "The hull is built from a list of measured and predicted phases of these elements, in the same method. Most of those were relaxed by a learned potential and then loosely by DFT, which in a few left the potential's cell as it was.", "The energies of the metals with a U, and of O₂, F₂ and Cl₂, each have a shift that is fitted to measured formation enthalpies.", "The formation energy leaves out zero-point energy, which matters with so much hydrogen.", "A label such as H1 counts that element's sites, in the structure's order.", "Our list of phases has no other structure of this formula, so none was compared.", "The relaxed crystal is itself among the listed phases, one from the Materials Project.", "In our tests on oxides of divalent Mn or Ni, the gap in r²SCAN with a U was mostly too narrow, by up to 1.8 eV.", "r²SCAN+U+rVV10 can choose the wrong magnetic order, or give one to a crystal that really has none."], "caution": "Some of these results are doubtful; see the notes after them.", "structure": {"cell": {"a": 5.285, "c": 7.191}, "sites": [["Ni", "3c", 0.3324, 0, 0], ["H", "1a", 0, 0, 0.2855], ["H", "3c", 0.6553, 0, 0.7303], ["Si", "2b", "1/3", "2/3", 0.3819], ["O", "1a", 0, 0, 0.1518], ["O", "2b", "1/3", "2/3", 0.1602], ["O", "3c", 0.5135, 0, 0.4662], ["O", "3c", 0.6657, 0, 0.864]], "relaxed_in": "r²SCAN+U+rVV10 (U = 2.4 eV on Ni)", "before_relaxation": {"source": "a calculated one from the Materials Project", "space_group": "P31m", "cell": {"a": 5.288, "c": 7.209}, "sites": [["Ni", "3c", 0.3324, 0, 0], ["H", "1a", 0, 0, 0.2834], ["H", "3c", 0.6547, 0, 0.7313], ["Si", "2b", "1/3", "2/3", 0.3811], ["O", "1a", 0, 0, 0.1496], ["O", "2b", "1/3", "2/3", 0.1595], ["O", "3c", 0.5199, 0, 0.4649], ["O", "3c", 0.6654, 0, 0.8651]]}}, "values": {"formation_energy_eV_per_atom": -1.842, "energy_above_hull_meV_per_atom": 0, "band_gap_eV": 3.31, "gap_is_direct": true, "least_direct_gap_eV": 3.31, "density_g_per_cm3": 3.63, "volume_Å3_per_atom": 9.67, "magnetic_order": "ferromagnetic", "kind_of_order_is_decided_in_this_method": false, "net_moment_μB_per_formula_unit": 6.0, "dimensions_of_bonding": 2, "is_polar": true, "nearest_neighbours_Å": {"H–O": 0.96, "Si–O": 1.59, "Ni–O": 2.01}, "neighbours": {"Ni": "6 O at 2.01 to 2.11 Å [NiO₆ octahedron, angles 84 to 99°]", "H1": "1 O at 0.96 Å, facing 3 O at 2.88 Å (O–H···O 117°, beyond van der Waals contact)", "H2": "1 O at 0.96 Å, facing 1 O at 2.04 Å (O–H···O 162°)", "Si": "4 O (1 at 1.59 and 3 at 1.64 Å) [SiO₄ tetrahedron]", "O1 and O4": "1 H at 0.96 Å and 3 Ni at 2.01 to 2.07 Å", "O2": "1 Si at 1.59 Å and 3 Ni at 2.11 Å", "O3": "2 Si at 1.64 Å (136° apart)"}, "shortest_distances_of_other_pairs_Å": {"Ni–Ni": 3.04, "Si–Si": 3.05, "Ni–Si": 3.26}, "lowest_mixture_of_other_formulas": [{"formula": "Ni3Si4O10(OH)2", "space_group": "P-1", "share_of_atoms": 0.583, "formation_energy_eV_per_atom": -2.314, "structure_is_by_analogy": true}, {"formula": "Ni(OH)2", "space_group": "Cm", "share_of_atoms": 0.417, "formation_energy_eV_per_atom": -1.16, "structure_is_from": "OQMD"}], "energy_above_that_mixture_meV_per_atom": -8}, "notes_on_the_results": {"notes": ["Through its 6 O, Ni shares edges with 6 Ni, and corners with 2 Si. Through its 4 O, Si shares corners with 3 Ni and 3 Si (Si–O–Si 136°).", "The strongest bonds, judged by their lengths, form layers, and the shortest contact between those is H–O at 2.04 Å. Between atoms other than H it is O–O at 2.97 Å.", "The formation energy is relative to Ni's fitted energy, H₂ molecules, diamond Si and O₂'s fitted energy.", "The magnetic order is undecided, since the lowest states are too close to rank with confidence.", "Occupations of the d shells' natural orbitals, out of 1 for each spin, with U = 2.4 eV on Ni: Ni, majority 1.00 × 5 and minority 1.00 × 3, 0.14, 0.13.", "The band gap is direct, at Γ. Both edges of the gap belong to the majority spin."]}, "run_times": {"relaxation_and_ground_state": ["r²SCAN+U+rVV10 single point (18 atoms, 81 k-points, spin-polarised): 17 s on 4 vCPUs (Intel Xeon 6975P-C).", "r²SCAN+U+rVV10 relaxation (18 atoms, 81 k-points, spin-polarised, 8 steps): 30 s on 4 vCPUs (AMD EPYC 9R45).", "r²SCAN+U+rVV10 relaxation, 2 runs (spin-polarised, 2 steps): 16 s (18 atoms, 294 k-points) and 21 s (36 atoms, 147 k-points) on 16 vCPUs.", "r²SCAN+U+rVV10 single point, 4 runs (18 atoms, light settings): from 9 s (81 k-points) to 14 s (96 k-points, spin-polarised) on 4 vCPUs (AMD EPYC), summing to 48 s.", "r²SCAN+U+rVV10 single point, 8 runs (spin-polarised, light settings): from 9 s (18 atoms, 81 k-points) to 21 s (72 atoms, 24 k-points) on 16 vCPUs (AMD EPYC), summing to 1.9 min.", "r²SCAN+U+rVV10 single point with band energies, 2 runs (18 atoms, 294 k-points, spin-polarised): 25 s (bands at 3 k-points) and 38 s (bands at 51 k-points) on 4 vCPUs (AMD EPYC 9R45).", "Together these used 50 vCPU-minutes."]}}